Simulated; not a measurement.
{"formula": "Ag3In(AsO4)2", "space_group": "C2/m", "property": "phonon spectrum", "method": {"name": "harmonic phonons by finite displacements in r²SCAN", "program": "Our DFT code for the forces and phonopy 4.13 for the interpolation, with our own scripts for the force constants and sums", "known_error": "In our tests of r²SCAN, 11 of 136 crystals with a measured structure had an imaginary mode, and in 7 crystals whose lowest mode was at 20i to 73i cm⁻¹, VASP's lay within 9 cm⁻¹ of it."}, "notes": ["The force constants are from frozen waves at 6 distinct wavevectors, on a superlattice that is at least 10 Å across.", "The LO–TO splitting is from Born charges and ε∞ found by perturbation theory in our DFT code with r²SCAN.", "The optical frequencies at Γ are without the shift of the longitudinal modes.", "The zone's boundary is listed only where a wave doubles the cell.", "The dispersion's lines are in the reciprocal axes of the conventional cell, and run from Γ up to the wave that doubles the primitive cell. A point with * is interpolated, which is least sure for the lowest branches, and can make a real mode imaginary. At ζ = 0 the longitudinal modes have their shift for that direction.", "A negative frequency is an imaginary one.", "Wavevectors q are in the reciprocal axes of the conventional cell.", "The remaining notes are on the crystal's structure and ground state.", "r²SCAN puts Cu's and Ag's filled d levels too high, so such a compound's gap is typically 0.8 to 1.5 eV too narrow, and can close."], "caution": "Some of these results are doubtful; see the notes after them.", "values": {"has_imaginary_modes": true, "most_imaginary_frequency_cm-1": -55, "most_imaginary_at": "q = (0, 0, 1/2)", "highest_frequency_cm-1": 874, "optical_frequencies_at_gamma_cm-1": [-32, 42, 46, 47, 55, 60, 76, 76, 86, 106, 137, 153, 154, 180, 184, 190, 205, 209, 237, 290, 306, 307, 333, 349, 353, 370, 391, 408, 412, 460, 462, 726, 746, 778, 786, 821, 825, 837, 841], "highest_longitudinal_frequency_at_gamma_cm-1": 874, "frequencies_at_zone_boundary_cm-1": {"q = (0, 0, 1/2)": [-55, 24, 28, 42, 47, 57, 62, 72, 77, 80, 99, 108, 110, 116, 118, 153, 183, 184, 198, 205, 219, 225, 294, 304, 311, 333, 336, 371, 371, 389, 412, 416, 464, 495, 726, 746, 780, 786, 825, 828, 861, 864], "q = (1, 0, 0)": [-55, 16, 41, 42, 45, 49, 50, 69, 76, 87, 87, 103, 120, 137, 156, 167, 172, 186, 192, 196, 220, 236, 271, 295, 300, 342, 348, 358, 371, 400, 411, 446, 460, 469, 726, 750, 793, 805, 817, 830, 844, 867], "q = (1/2, 1/2, 0)": [-21, 27, 40, 44, 44, 48, 67, 72, 75, 88, 106, 113, 128, 137, 155, 169, 174, 191, 197, 218, 228, 230, 270, 299, 326, 344, 351, 357, 373, 393, 406, 435, 448, 465, 760, 764, 782, 791, 817, 832, 839, 858], "q = (1, 0, 1/2)": [13, 36, 39, 50, 51, 54, 63, 69, 76, 86, 88, 104, 119, 130, 138, 165, 173, 176, 190, 204, 210, 232, 269, 285, 301, 337, 348, 356, 377, 398, 420, 439, 451, 482, 727, 748, 800, 800, 819, 836, 845, 858], "q = (1/2, 1/2, 1/2)": [24, 44, 45, 46, 58, 59, 64, 73, 87, 92, 103, 108, 123, 149, 154, 171, 172, 178, 195, 197, 228, 238, 261, 293, 329, 333, 335, 369, 382, 389, 416, 432, 458, 464, 762, 762, 782, 785, 819, 834, 844, 856]}, "dispersion_cm-1": {"(ζ, 0, 0)": {"ζ = 0": [-32, 0, 0, 0, 42, 46, 47, 55, 64, 76, 77, 86, 108, 137, 153, 154, 180, 184, 190, 205, 237, 239, 293, 306, 307, 333, 349, 364, 370, 391, 408, 455, 461, 462, 726, 746, 778, 801, 825, 827, 841, 872], "ζ = 1/2*": [-52, 31, 32, 34, 45, 47, 53, 64, 69, 77, 93, 105, 106, 121, 137, 164, 183, 191, 196, 201, 219, 238, 281, 303, 310, 335, 350, 362, 365, 396, 405, 452, 461, 468, 726, 748, 788, 802, 818, 830, 841, 871], "ζ = 5/6*": [-55, 19, 39, 42, 45, 49, 54, 69, 71, 85, 89, 105, 118, 137, 144, 170, 172, 191, 194, 195, 218, 236, 272, 298, 300, 341, 348, 359, 370, 400, 409, 447, 461, 469, 726, 749, 793, 805, 816, 830, 844, 868], "ζ = 1": [-55, 16, 41, 42, 45, 49, 50, 69, 76, 87, 87, 103, 120, 137, 156, 167, 172, 186, 192, 196, 220, 236, 271, 295, 300, 342, 348, 358, 371, 400, 411, 446, 460, 469, 726, 750, 793, 805, 817, 830, 844, 867]}, "(0, ζ, 0)": {"ζ = 0": [-7, 0, 0, 0, 42, 46, 55, 57, 60, 76, 76, 87, 106, 137, 154, 169, 180, 184, 190, 209, 236, 237, 290, 306, 333, 346, 349, 353, 370, 391, 408, 412, 460, 462, 726, 778, 786, 821, 821, 825, 837, 841], "ζ = 1/2*": [-14, 24, 39, 42, 44, 48, 49, 78, 80, 83, 112, 117, 127, 140, 164, 168, 177, 184, 207, 210, 229, 229, 278, 285, 329, 342, 352, 357, 371, 393, 411, 427, 455, 461, 764, 770, 773, 797, 818, 834, 838, 853], "ζ = 1": [-55, 16, 41, 42, 45, 49, 50, 69, 76, 87, 87, 103, 120, 137, 156, 167, 172, 186, 192, 196, 220, 236, 271, 295, 300, 342, 348, 358, 371, 400, 411, 446, 460, 469, 726, 750, 793, 805, 817, 830, 844, 867]}, "(0, 0, ζ)": {"ζ = 0": [-32, 0, 0, 0, 42, 46, 47, 55, 60, 76, 82, 86, 106, 137, 153, 157, 180, 184, 205, 207, 213, 237, 298, 306, 307, 333, 349, 357, 370, 391, 408, 414, 462, 495, 726, 746, 778, 791, 825, 835, 841, 873], "ζ = 1/4*": [-48, 17, 18, 43, 48, 52, 53, 63, 66, 79, 84, 91, 106, 130, 143, 153, 181, 186, 204, 208, 210, 233, 295, 305, 309, 333, 340, 366, 370, 390, 410, 415, 463, 495, 726, 746, 779, 789, 825, 830, 850, 871], "ζ = 1/2": [-55, 24, 28, 42, 47, 57, 62, 72, 77, 80, 99, 108, 110, 116, 118, 153, 183, 184, 198, 205, 219, 225, 294, 304, 311, 333, 336, 371, 371, 389, 412, 416, 464, 495, 726, 746, 780, 786, 825, 828, 861, 864]}}, "density_of_states": {"bin_width_cm-1": 50, "percent_of_modes": [10, 14, 9, 11, 7, 4, 7, 8, 5, 5, 0, 0, 0, 0, 2, 7, 8, 2], "percent_imaginary": 1.5}, "mean_frequency_cm-1": null, "zero_point_energy_meV_per_atom": null, "vibrational_entropy_J_per_K_mol_atoms": null, "isochoric_heat_capacity_J_per_K_mol_atoms": null}, "structure": {"cell": {"a": 9.048, "b": 5.743, "c": 7.259, "beta": 92.7}, "sites": [["Ag", "2a", 0, 0, 0], ["Ag", "4i", 0.3215, 0, 0.8123], ["In", "2c", 0, 0, 0.5], ["As", "4i", 0.3443, 0, 0.2963], ["O", "4i", 0.2388, 0, 0.4816], ["O", "4i", 0.2386, 0, 0.1002], ["O", "8j", 0.0391, 0.2657, 0.7072]], "relaxed_in": "r²SCAN", "starting_structure": "a calculated one, made by putting other elements into a structure from the Materials Project or the Crystallography Open Database and relaxing it with the learned potential PET-OMat"}, "ground_state": {"method": "r²SCAN", "program": "our DFT code", "energy_above_hull_meV_per_atom": 10, "magnetic_order": "none"}, "notes_on_the_results": {"notes": ["There are imaginary modes at 4 of the 6 wavevectors that were calculated. The lowest calculated mode is 55i cm⁻¹ at q = (0, 0, 1/2). It has 68% of its kinetic energy on O and 32% on Ag. O moves furthest. So the crystal would distort at 0 K, unless zero-point motion prevents it. Heat can make such a structure stable, which harmonic phonons can't show.", "The sums over the modes don't count as values, since they need every mode to be real. With every imaginary mode, which is 1.5% of all, taken as a real one of the same size, the sums over the zone give a mean frequency of 320 cm⁻¹, a zero-point energy of 59.5 meV per atom, and at 298 K an entropy of 28.1 and a heat capacity of 19.6 J/(K·mol of atoms). The lowest gap in the spectrum runs from 242 to 261 cm⁻¹."]}, "run_times": {"this_property": ["Our DFT code, r²SCAN single point, 118 runs: from 15 s (14 atoms, 384 k-points) to 79 s (28 atoms, 192 k-points) on 16 vCPUs, summing to 85 min.", "Our DFT code, r²SCAN DFPT permittivity and Born charges with their ground state (14 atoms, 147 k-points, further k-points of its own for the field's response): 1.7 min on 16 vCPUs (AMD EPYC).", "phonopy, phonon spectrum and thermal properties from given force constants (14 atoms): 5 s on 4 vCPUs (AMD EPYC).", "phonopy, phonon density of states from given force constants (14 atoms): 3 s on 4 vCPUs (AMD EPYC).", "phonopy, phonon dispersion from given force constants (14 atoms): 2 s on 4 vCPUs (AMD EPYC).", "Together these used 23 vCPU-hours."]}}